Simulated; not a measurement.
{"formula": "Tl2Ce2MnS6", "space_group": "C2/m", "property": "effective masses", "method": {"name": "r²SCAN+rVV10 without spin–orbit coupling or phonons, as the bare bands' conductivity masses, averaged over each edge's carriers at 300 K", "program": "The DFT code and BoltzTraP2 26.3.1"}, "notes": ["A carrier's mass is the harmonic mean over directions.", "The distance to the next band is the least at one k-point, among the states within 0.1 eV of the edge.", "A density-of-states mass is that of one band with both spins which would hold as many carriers.", "Spin–orbit coupling on its heavy atoms can change the masses markedly.", "The moments are held in their order, which a real crystal may have lost at 300 K. Another order, even of nearly the same energy, can halve or double a heavy mass.", "Values are capped at 50 mₑ. A heavier mass is only rough, and the interpolation's noise can make it far too light.", "Coordinates of k are in the reciprocal axes of the conventional cell.", "The remaining notes are on the crystal's structure and ground state.", "r²SCAN leaves the 4f electron of trivalent Ce at the Fermi level, which can make an insulator a metal. A partly filled 4f shell has several states in r²SCAN, and a calculation can end in one that is up to 0.1 eV per atom above the lowest.", "Without a U, the gap in r²SCAN+rVV10 of a compound with moments on an open d shell can be several times too narrow.", "r²SCAN+rVV10 can choose the wrong magnetic order, or give one to a crystal that really has none."], "caution": "Some of these results are doubtful; see the notes after them.", "values": {"electron_mass_mₑ": "over 50", "electron_masses_by_direction_mₑ": {"along b": 48, "at 5° from a": "over 50", "at 5° from the normal to the ab plane": "over 50"}, "electron_density_of_states_mass_mₑ": 19, "effective_density_of_conduction_states_at_300_K_per_cm3": 2e+21, "conduction_bottom_at": "Γ", "distance_to_the_next_conduction_band_of_its_spin_eV": 0.0, "distance_to_the_conduction_bottom_of_the_other_spin_eV": 0.09, "hole_mass_mₑ": 3.7, "hole_masses_by_direction_mₑ": {"at 12° from [101]": 2.3, "along b": 3.6, "at 19° from [10−1]": 11}, "hole_density_of_states_mass_mₑ": 5.1, "effective_density_of_valence_states_at_300_K_per_cm3": 2.9e+20, "valence_top_at": "near k = (0, 0.58, 0)", "distance_to_the_next_valence_band_of_its_spin_eV": 0.0, "distance_to_the_valence_top_of_the_other_spin_eV": 0.37}, "structure": {"cell": {"a": 6.824, "b": 11.801, "c": 7.738, "beta": 106.93}, "sites": [["Tl", "4g", 0, 0.1665, 0], ["Ce", "4h", 0, 0.334, 0.5], ["Mn", "2c", 0, 0, 0.5], ["S", "4i", 0.2509, 0, 0.308], ["S", "8j", 0.2278, 0.1634, 0.6968]], "relaxed_in": "r²SCAN+rVV10", "starting_structure": "a calculated one from the Alexandria database"}, "ground_state": {"method": "r²SCAN+rVV10", "program": "dft", "energy_above_hull_meV_per_atom": 86, "magnetic_order": "ferromagnetic"}, "notes_on_the_results": {"notes": ["Electrons, whose edge lies at Γ: 48.1 mₑ along b, 59 at 5° from a and 370 at 5° from the normal to the ab plane, with a harmonic mean of 74. Their density-of-states mass, that of one band with both spins which would hold as many carriers as all their valleys do, is 18.7 mₑ. At the edge's own wavevector, the next band of its spin lies 0.06 eV higher. Among the states within 0.1 eV of the edge, that vertical distance falls to zero. The other spin's edge lies about 0.09 eV higher.", "HSE06 puts the valence top at zone-boundary point k = (0.5, 0.5, 0), so the holes' masses may differ from these.", "The gap of these bands, 0.59 eV, is well under HSE06's, 1.48, but HSE06 can overstate the gaps of such compounds, so either may be the nearer.", "The real crystal may be a metal, without these band edges.", "The conduction band may be cerium's 4f, which r²SCAN misplaces.", "The remaining notes are on the crystal's structure and ground state.", "Its Ce comes out tetravalent, with no moment, which is doubtful in a compound without N, O, F or Cl: in our tests Ce was trivalent in all 30 such compounds that had a gap and a measured structure, though most of their formulas ask for that. So the real crystal, if it exists, may have moments on Ce, and then a narrower gap or none, whatever the method's usual error."], "on_the_method": {"known_error": "We have no test on magnets or on bands as narrow as its electrons' and holes', whose masses depend strongly on the functional, and whose real carriers often hop as small polarons."}}, "run_times": {"this_property": ["r²SCAN+rVV10 single point with band energies, 7 runs (11 atoms, 192 k-points, spin-polarised): from 22 s (bands at 32 k-points) to 1.9 min (bands at 320 k-points) on 16 vCPUs (Intel Xeon), summing to 6.9 min.", "BoltzTraP2, band interpolation and Boltzmann transport (11 atoms, 27 bands, 611 irreducible k-points): 57 s on 4 vCPUs (AMD EPYC).", "Together these used 1.9 vCPU-hours."]}}